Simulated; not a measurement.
{"series": "Co adatoms on θ-TaN(0001), with different endings", "what_changes": "the surface's ending", "about": "These values are gathered from the members' own records, and the series may have further members that aren't given here. A pair of members is compared in the methods that have both. The methods disagree on it if two put it in opposite orders, each by more than any stated margin, and it's otherwise too close to tell if one is within that margin. Signs are counted likewise. A percentage is null where the mean size is within the margin. Agreement between methods doesn't show that they're right.", "quantities": [{"quantity": "barrier for hopping, in the easiest direction, in eV", "methods_and_checks": ["Plane-wave PAW in the DFT code. Sites and paths were searched on a learned potential that was corrected to each member's first method, and were converged in every semilocal one, while any hybrid's values are single points. A barrier for hopping is the highest saddle on the lowest route that was found from the adatom's lowest site to a copy of it, less that site's energy. On flat faces, mostly of metals, r²SCAN+rVV10's barriers have a median error of 26% against 87 measurements, which misses our mark of 20%. Only 9 of them weren't on metals."], "members": [{"member": "bare θ-TaN(0001), ending in Ta", "note": "Its own record lists a doubt.", "rev-vdW-DF2": 0.338, "r²SCAN+rVV10": 0.197, "RPBE": 0.248}, {"member": "θ-TaN(0001), with a full layer of NH in the places of the next N", "note": "Its own record lists a doubt. The search's lowest site opens no bond of the surface's caps. A separate start, with the atom inside one of the surface's bonds to H, ended with one N–H bond open, 0.56 eV higher in rev-vdW-DF2. That is only a local minimum, and other such structures, which can be far lower, weren't sought.", "rev-vdW-DF2": 1.062, "r²SCAN+rVV10": 1.062, "RPBE": 0.914}], "agreement": {"margin": 0.02, "all methods": {"on_each_member's_sign": {"agree": 2, "disagree": 0}, "on_each_pair's_order": {"agree": 1, "disagree": 0}}, "r²SCAN+rVV10 against rev-vdW-DF2": {"on_each_member's_sign": {"agree": 2, "disagree": 0}, "on_each_pair's_order": {"agree": 1, "disagree": 0}, "mean_difference": -0.0705, "mean_absolute_difference_as_percent_of_the_mean_size": 10.1, "mean_absolute_difference_in_changes_between_members_as_percent_of_their_mean_size": 19.5}, "RPBE against rev-vdW-DF2": {"on_each_member's_sign": {"agree": 2, "disagree": 0}, "on_each_pair's_order": {"agree": 1, "disagree": 0}, "mean_difference": -0.119, "mean_absolute_difference_as_percent_of_the_mean_size": 17.0, "mean_absolute_difference_in_changes_between_members_as_percent_of_their_mean_size": 8.0}}}, {"quantity": "adsorption energy, in eV", "methods_and_checks": ["Plane-wave PAW in the DFT code. Sites and paths were searched on a learned potential that was corrected to each member's first method, and were converged in every semilocal one, while any hybrid's values are single points. An adsorption energy is from the clean slab and the free atom, and is negative where the atom binds. Against 26 measured adsorption energies of metal atoms, nearly all on metals, r²SCAN+rVV10's median error is 26% (0.53 eV; always guessing the measured median gives 15%), and it binds too strongly in 21. That misses our mark of 10%."], "members": [{"member": "bare θ-TaN(0001), ending in Ta", "note": "Its own record lists a doubt.", "rev-vdW-DF2": -5.165, "r²SCAN+rVV10": -4.79, "RPBE": -4.43}, {"member": "θ-TaN(0001), with a full layer of NH in the places of the next N", "note": "Its own record lists a doubt. The search's lowest site opens no bond of the surface's caps. A separate start, with the atom inside one of the surface's bonds to H, ended with one N–H bond open, 0.56 eV higher in rev-vdW-DF2. That is only a local minimum, and other such structures, which can be far lower, weren't sought.", "rev-vdW-DF2": -2.914, "r²SCAN+rVV10": -2.953, "RPBE": -1.998}], "agreement": {"margin": 0.02, "all methods": {"on_each_member's_sign": {"agree": 2, "disagree": 0}, "on_each_pair's_order": {"agree": 1, "disagree": 0}}, "r²SCAN+rVV10 against rev-vdW-DF2": {"on_each_member's_sign": {"agree": 2, "disagree": 0}, "on_each_pair's_order": {"agree": 1, "disagree": 0}, "mean_difference": 0.168, "mean_absolute_difference_as_percent_of_the_mean_size": 5.1, "mean_absolute_difference_in_changes_between_members_as_percent_of_their_mean_size": 18.4}, "RPBE against rev-vdW-DF2": {"on_each_member's_sign": {"agree": 2, "disagree": 0}, "on_each_pair's_order": {"agree": 1, "disagree": 0}, "mean_difference": 0.826, "mean_absolute_difference_as_percent_of_the_mean_size": 20.4, "mean_absolute_difference_in_changes_between_members_as_percent_of_their_mean_size": 8.0}}}]}